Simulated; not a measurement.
{"title": "H₂(g) + Cl* → H* + HCl(g), at a surface In atom on InP(110)", "sort": "exchange with a surface group", "process": "epitaxy on InP from the vapour, or its doping, pretreatment or contamination", "equation": "H₂(g) + Cl* → H* + HCl(g)", "surface": "InP(110): unreconstructed, and the face of cleavage rather than the usual one of growth. It is clean but for the reacting site. The site is two bonded surface atoms (In and P), of which the first bears Cl and the second H. The step takes place at the first of those two atoms. In the equation, * marks a group on the surface.", "molecules": ["hydrogen"], "series": [{"series": "exchange with a surface group, as the reaction changes (crystal: InP; face: (110); cover of the other sites: none; other atom's group: H; at a surface In atom)", "what_changes": "the reaction", "here": "H₂(g) + Cl* → H* + HCl(g)"}, {"series": "exchange with a surface group, as the face changes (reaction: H₂(g) + Cl* → H* + HCl(g); crystal: InP; cover of the other sites: none; other atom's group: H; at a surface In atom)", "what_changes": "the face", "here": "(110)"}, {"series": "exchange with a surface group, as the crystal changes (reaction: H₂(g) + Cl* → H* + HCl(g); face: (110); cover of the other sites: none; other atom's group: H)", "what_changes": "the crystal", "here": "InP, at a surface In atom"}], "method": {"slab": "The slab has 5 atomic layers, and was built at the bulk's r²SCAN+rVV10 lattice constants. Its lowest layer is held, as is the underside's ending of H. The top's reconstruction and cover were chosen, and weren't tested against others. For this record DFT relaxed all but the 24 held atoms of the slab's 74 (In₃₀P₃₀H₁₃Cl), in a periodic cell of 12.49 by 11.77 Å at 90° (1.47 nm²) that is 30 Å high.", "dft": "Plane-wave PAW DFT in our DFT code, with a cutoff of 510 eV (around which the plane waves fade out), a 2×2 mesh of k-points shifted from Γ by 0.5 and 0.5 of a step, Gaussian smearing of 0.02 eV and a dipole correction. Each gas is one molecule in a box, at the same cutoff. Structures were converged on r²SCAN+rVV10's own forces, to 0.03 eV/Å unless a doubt says otherwise, by our optimiser, in which a learned potential only chooses the next point. Each energy is then a single point with a search for lower electronic states, magnetic ones included. The values in HSE06-D3(BJ), rev-vdW-DF2, RPBE and ωB97M-V are such single points on r²SCAN+rVV10's structures, and not those methods' own minima or saddles. RPBE has no dispersion term, so can put a state that dispersion binds, as it does a large adsorbed molecule, far too high.", "search": "Paths were searched with the potential PET-MAD (PET-MAD-S 1.6, learned from r²SCAN without spin), with D3(BJ) added. From 1 choice of reacting atoms it relaxed 110 poses with the bonds half made, tried to climb from 21 of them to saddles, and drove the bonds from 26 other starts, and found 7 paths, repeats included. One of the lowest paths was then tried in DFT. Each saddle has a negative curvature in DFT, and was followed down on both sides. A lower path, or another reaction altogether, may exist. Any barrier between the gas and the path's start wasn't searched for in DFT.", "zero_point_terms": "They are harmonic, from the vibrations of 8 atoms at and around the reacting bonds, with all the others held. Each is for r²SCAN+rVV10's own states, and needn't suit a method whose value is between others.", "warnings": "The optimiser's points go through the program's interface for dynamics, which can warn of a trajectory's energy whenever the search jumps to an unrelated structure. A real change of electronic state at a given structure shows against its single point, and is then listed as a doubt."}, "known_errors": ["This sort of step hasn't been checked against measurements. Where 17 of our saddles' energies from the gas were set against experiments, mostly for small molecules on silicon and metals, r²SCAN+rVV10 was off by 0.38 eV on average (70% of their mean size), and too low in 16. On the same structures the error was 0.30 eV (55%) in rev-vdW-DF2, 0.28 eV (51%) in RPBE.", "In 94 random steps of this kind, a second search with two to four times the tries found a path more than 0.1 eV lower, or one with no barrier, in 6, where barriers averaged 1.0 eV. Six slower ones hadn't ended, and neither search can find a mechanism that wasn't among its routes.", "On our structures, mostly of non-metals, VASP's single points repeated 133 of r²SCAN+rVV10's barriers to 0.008 eV on average (1% of their mean size), and 159 reaction energies to 0.012 eV (1%). A finer k-mesh moved such values by under 0.01 eV on average (under 1%), and by 0.17 eV at most.", "Energies are electronic ones, extrapolated to no smearing, with no zero-point, thermal or entropy terms and no spin–orbit coupling. They hold for this slab and coverage, and the slab's size wasn't varied for this case."], "reacting_bonds": {"site_and_mechanism": "the molecule's H atom bonds to the surface group's Cl atom, and the rest of the molecule stays on the surface", "bonds_to_form": ["H76–Cl74"], "bonds_to_break": ["H75–H76"], "pairs_that_the_search_drew_together": ["H75–In8"], "bonds_free_to_break_or_stay": ["In8–Cl74"]}, "outcome": "One saddle was found on the path. After that the atoms had to be dragged into the product's bonding, and fell out of it when they were let go, so the path's end is no minimum. The path's end lies 0.18 eV above the saddle, so the whole step needs more than its barrier. The path's largest rise is from intermediate 1 to the products apart.", "values": [{"quantity": "barrier, for a part of the step", "definition": "The energy of the saddle less that of the path's start.", "eV": null, "withheld_because": ["The path's saddle is only that of Cl's hop to a like In atom, in which H₂ takes no part, so it isn't this step's."]}, {"quantity": "saddle's energy from the gas, for a part of the step", "definition": "The energy of the saddle less that of the reactants apart. It's negative where the saddle lies below the gas's level.", "eV": null, "withheld_because": ["The path's saddle is only that of Cl's hop to a like In atom, in which H₂ takes no part, so it isn't this step's."]}, {"quantity": "largest rise", "definition": "Each method's own largest rise from one state to a later one, between the reactants and the products, among the states that it calculated. In r²SCAN+rVV10 it's from intermediate 1 to the products apart.", "eV": {"r²SCAN+rVV10": 1.38, "HSE06-D3(BJ)": 1.38, "rev-vdW-DF2": 1.29, "RPBE": 0.99, "ωB97M-V": 1.36}, "agreement": "The slab's 4 methods with dispersion span 0.09 eV, or 7% of r²SCAN+rVV10's value.", "zero_point_term_to_add_eV": {"r²SCAN+rVV10": -0.02}}, {"quantity": "adsorption energy", "definition": "The energy of intermediate 1 less that of the reactants apart. It's negative where the gas binds. The value includes a change of the surface's own, in which In8–Cl74 parted. But that state lies past the path's highest saddle, so it isn't the one in which the gas first binds. Only places near the reacting sites were searched.", "eV": {"r²SCAN+rVV10": -0.14, "HSE06-D3(BJ)": -0.16, "rev-vdW-DF2": -0.1, "RPBE": 0.03, "ωB97M-V": -0.17}, "agreement": "The slab's 4 methods with dispersion agree on the sign, and span 0.07 eV, or 50% of r²SCAN+rVV10's value.", "zero_point_term_to_add_eV": {"r²SCAN+rVV10": 0.07}}, {"quantity": "reaction energy", "definition": "The energy of the products apart less that of the reactants apart. It's negative where the step releases energy. The surface after was relaxed from this path's end, and may not be in its lowest form.", "eV": {"r²SCAN+rVV10": 1.25, "HSE06-D3(BJ)": 1.22, "rev-vdW-DF2": 1.19, "RPBE": 0.99, "ωB97M-V": 1.19}, "agreement": "The slab's 4 methods with dispersion agree on the sign, and span 0.06 eV, or 5% of r²SCAN+rVV10's value. RPBE, without dispersion, has the same sign as r²SCAN+rVV10.", "zero_point_term_to_add_eV": {"r²SCAN+rVV10": 0.05}}], "notes": ["Where two minima follow each other on the path, the saddle between them wasn't located. They can differ in conformation or in bonding.", "No rate is given, since the barrier or the vibrations that were calculated don't support one."], "states": {"about": "All of these are r²SCAN+rVV10's, unless a key names another method. An atom's number is its place in the cell, and a bonded neighbour is any atom within about 1.3 times the sum of the covalent radii, which at a saddle can be a mere contact. Energies count from the surface before the step, with any arriving gas far away. An imaginary wavenumber is from DFT's curvature along a direction that the optimiser's model gave, so its size is a lower limit. Stiff vibrations are the harmonic ones above 1300 cm⁻¹, of the atoms around the reacting bonds alone. A slab's gap and edges are those of the whole thin slab at its k-points, surface states and underside included, so they aren't the material's own. Those points omit Γ, so they can overstate even the slab's gap, and serve only to compare states. Where a molecule has no bound empty level, its LUMO is a state of its box. The dipole is the whole cell's, and is positive where its positive end is on top.", "in_order": [{"state": "the surface before the step", "is": "a minimum", "lengths_Å": {"In8–Cl74": 2.38}, "stiff_vibrations_per_cm": [2401], "bonded_neighbours_Å": {"In8": "Cl74 2.38, P5 2.52, P20 2.55, P4 2.63", "Cl74": "In8 2.38"}, "bader_charges_e": {"In8": 1.14, "Cl74": -0.64}, "gap_eV": {"r²SCAN+rVV10": 2.02, "HSE06-D3(BJ)": 2.45}, "band_edges_from_the_vacuum_eV": {"r²SCAN+rVV10": {"highest_filled": -5.91, "lowest_empty": -3.88}, "HSE06-D3(BJ)": {"highest_filled": -6.13, "lowest_empty": -3.69}}, "dipole_e_Å": -0.27}, {"state": "the arriving gas", "is": "a molecule of H₂", "lengths_Å": {"H75–H76": 0.74}, "stiff_vibrations_per_cm": [4431], "bonded_neighbours_Å": {"H75": "H76 0.74", "H76": "H75 0.74"}, "bader_charges_e": {"H75": 0.0, "H76": 0.0}, "homo_lumo_gap_eV": {"r²SCAN+rVV10": 10.91, "HSE06-D3(BJ)": 11.48}}, {"state": "the path's start", "is": "a minimum", "energy_eV": -0.12, "lengths_Å": {"H76–Cl74": 3.5, "H75–H76": 0.75, "H75–In8": 4.7, "In8–Cl74": 2.38}, "stiff_vibrations_per_cm": [2402, 4320], "bonded_neighbours_Å": {"In8": "Cl74 2.38, P5 2.51, P20 2.55, P4 2.63", "Cl74": "In8 2.38", "H75": "H76 0.75", "H76": "H75 0.75"}, "bader_charges_e": {"In8": 1.13, "Cl74": -0.64, "H75": -0.02, "H76": 0.02, "sum over the atoms from the gas": 0.0}, "gap_eV": {"r²SCAN+rVV10": 2.03, "HSE06-D3(BJ)": 2.46}, "dipole_e_Å": -0.22}, {"state": "the saddle", "is": "a saddle", "energy_eV": 0.4, "lengths_Å": {"H76–Cl74": 2.95, "H75–H76": 0.74, "H75–In8": 3.28, "In8–Cl74": 2.68}, "angles_deg": {"H75–H76–Cl74": 135, "In8–Cl74–H76": 70}, "imaginary_wavenumber_per_cm": 43, "stiff_vibrations_per_cm": [2411, 4374], "bonded_neighbours_Å": {"In8": "P20 2.53, P4 2.55, P5 2.56, Cl74 2.68", "Cl74": "In8 2.68, In7 2.85", "H75": "H76 0.74", "H76": "H75 0.74"}, "bader_charges_e": {"In8": 1.07, "Cl74": -0.66, "H75": -0.02, "H76": 0.01}, "gap_eV": {"r²SCAN+rVV10": 2.0, "HSE06-D3(BJ)": 2.43}, "dipole_e_Å": -0.08, "other_bonds_since_the_reactants": "In7–Cl74 formed"}, {"state": "intermediate 1", "is": "a minimum", "energy_eV": -0.14, "lengths_Å": {"H76–Cl74": 3.29, "H75–H76": 0.75, "H75–In8": 2.75, "In8–Cl74": 5.03}, "stiff_vibrations_per_cm": [2402, 4293], "bonded_neighbours_Å": {"In8": "P5 2.47, P20 2.49, P4 2.54", "Cl74": "In7 2.38", "H75": "H76 0.75", "H76": "H75 0.75"}, "bader_charges_e": {"In8": 0.93, "Cl74": -0.65, "H75": -0.03, "H76": 0.03}, "gap_eV": {"r²SCAN+rVV10": 2.05, "HSE06-D3(BJ)": 2.48}, "dipole_e_Å": -0.21, "other_bonds_since_the_reactants": "In7–Cl74 formed"}, {"state": "the path's end", "is": "no minimum, but the point to which the atoms were dragged", "energy_eV": 0.57, "lengths_Å": {"H76–Cl74": 1.56, "H75–H76": 1.09, "H75–In8": 1.93, "In8–Cl74": 4.06}, "other_bonds_since_the_reactants": "In7–Cl74 formed"}, {"state": "the surface after the step", "is": "a minimum", "lengths_Å": {"H75–In8": 1.73}, "stiff_vibrations_per_cm": [1775, 2394], "bonded_neighbours_Å": {"In8": "H75 1.73, P5 2.54, P20 2.58, P4 2.66", "H75": "In8 1.73"}, "bader_charges_e": {"In8": 0.99, "H75": -0.33}, "gap_eV": {"r²SCAN+rVV10": 2.03, "HSE06-D3(BJ)": 2.45}, "band_edges_from_the_vacuum_eV": {"r²SCAN+rVV10": {"highest_filled": -5.59, "lowest_empty": -3.57}, "HSE06-D3(BJ)": {"highest_filled": -5.81, "lowest_empty": -3.36}}, "dipole_e_Å": 0.0}, {"state": "the leaving gas", "is": "a molecule of HCl", "lengths_Å": {"H76–Cl74": 1.28}, "stiff_vibrations_per_cm": [2974], "bonded_neighbours_Å": {"Cl74": "H76 1.28", "H76": "Cl74 1.28"}, "bader_charges_e": {"Cl74": -0.29, "H76": 0.29}, "homo_lumo_gap_eV": {"r²SCAN+rVV10": 7.77, "HSE06-D3(BJ)": 8.29}}]}, "structures": {"about": "Positions in Å of the reacting groups and the atoms that hold them, with the vacuum along +z. The slab is periodic in its plane, so two bonded atoms may be printed a cell apart. The minima and saddles are r²SCAN+rVV10's.", "the path's start": "P4 2.11 4.45 15.60; P5 6.26 4.08 16.01; In7 -0.19 5.49 15.31; In8 4.40 5.74 15.73; P20 4.18 7.24 13.68; Cl74 4.21 7.15 17.64; H75 8.46 7.25 17.55; H76 7.71 7.19 17.57", "the saddle": "P4 2.09 4.07 15.37; P5 6.17 4.25 16.07; In7 0.07 5.60 15.55; In8 4.07 5.65 15.62; P20 4.14 7.29 13.69; Cl74 2.15 6.75 17.13; H75 5.50 7.27 18.08; H76 4.80 7.28 18.32", "the surface after the step": "P4 2.13 4.46 15.60; P5 6.23 4.13 16.01; In7 -0.17 5.47 15.29; In8 4.37 5.86 15.89; P20 4.18 7.22 13.71; H75 4.15 6.85 17.28"}, "run_times": ["relaxations with the learned potential PET-MAD and D3(BJ) (74 atoms): 25 s on 8 vCPUs (AMD EPYC).", "search for the step's paths with the learned potential PET-MAD and D3(BJ) (76 atoms): 1,889 s on 16 vCPUs (Intel Xeon).", "r²SCAN+rVV10 relaxation in our DFT code, with the learned potential PET-MAD choosing the steps, 5 runs (74 to 76 atoms): 59 to 322 s each on 16 vCPUs (AMD EPYC, Intel Xeon).", "r²SCAN+rVV10 single point in our DFT code, with a search for lower electronic states, 9 runs (74 to 76 atoms): 105 to 285 s each on 16 vCPUs (AMD EPYC, Intel Xeon).", "r²SCAN+rVV10 relaxation of a molecule in our DFT code, with the learned potential PET-MAD choosing the steps, 2 runs (2 atoms): 15 to 16 s each on 8 vCPUs (AMD EPYC).", "r²SCAN+rVV10 single point of a molecule in our DFT code, with a search for lower electronic states, 2 runs (2 atoms): 18 to 19 s each on 8 vCPUs (AMD EPYC).", "r²SCAN+rVV10 search for saddles and their ends in our DFT code, with the learned potential PET-MAD choosing the steps (76 atoms): 1,471 s on 16 vCPUs (AMD EPYC).", "rev-vdW-DF2 single point of a molecule in our DFT code, with a search for lower electronic states, 2 runs (2 atoms): 9 to 16 s each on 8 vCPUs (AMD EPYC).", "RPBE single point of a molecule in our DFT code, with a search for lower electronic states, 2 runs (2 atoms): 6 to 11 s each on 8 vCPUs (AMD EPYC).", "HSE06-D3(BJ) single point of a molecule in our DFT code, with a search for lower electronic states, 2 runs (2 atoms): 9 to 16 s each on 8 vCPUs (AMD EPYC).", "ωB97M-V single point of a molecule in our DFT code, with a search for lower electronic states, 2 runs (2 atoms): 22 to 39 s each on 8 vCPUs (AMD EPYC).", "rev-vdW-DF2 single point in our DFT code, with a search for lower electronic states (74 atoms): 69 s on 16 vCPUs (AMD EPYC).", "RPBE single point in our DFT code, with a search for lower electronic states (74 atoms): 58 s on 16 vCPUs (AMD EPYC).", "HSE06-D3(BJ) single point in our DFT code, with a search for lower electronic states (74 atoms): 21 s on one H100.", "ωB97M-V single point in our DFT code, with a search for lower electronic states (74 atoms): 67 s on one H100.", "rev-vdW-DF2 single points on 4 structures in our DFT code, with a search for lower electronic states (76 atoms): 234 s on 16 vCPUs (AMD EPYC).", "RPBE single points on 4 structures in our DFT code, with a search for lower electronic states (76 atoms): 562 s on 16 vCPUs (Intel Xeon).", "HSE06-D3(BJ) single points on 4 structures in our DFT code, with a search for lower electronic states (76 atoms): 78 s on one H100.", "ωB97M-V single points on 4 structures in our DFT code, with a search for lower electronic states (76 atoms): 261 s on one H100.", "r²SCAN+rVV10 force constants by finite differences in our DFT code, 5 runs (74 to 76 atoms): 379 to 921 s each on 16 vCPUs (AMD EPYC, Intel Xeon).", "r²SCAN+rVV10 force constants by finite differences in our DFT code, 2 runs (2 atoms): 22 to 31 s each on 8 vCPUs (AMD EPYC)."]}